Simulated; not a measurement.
{"formula": "SrBi2Ta2O9", "space_group": "Cmc2_1", "property": "a dopant's or impurity's charge states, levels and formation energy", "of": {"defect": "N on O's site", "site": ["O", "8b", 0.1567, 0.317, 0.4776]}, "series": ["Guests on O's site in SrBi2Ta2O9 (Cmc2_1)", "N on O's site in different crystals"], "results": {"r²SCAN": {"method": {"name": "r²SCAN supercell at one k-point, searched from several starting structures in PBEsol, corrected for its size, and set against HSE06's band edges, with the energies of the states that are stable or nearly so from a larger supercell of 252 atoms", "program": "VASP 6.6.1 for the supercells and the alignment of the band edges, and our DFT code for the host's permittivities, gap in HSE06 and competing phases, with our own scripts for the search, the relaxations and the size correction", "known_error": "As it's run here, 23 levels of single acceptors were 0.20 eV from measured ones on average, or 48% of their mean depth, and mostly too deep. It gave no value for 1 more, which may be the harder ones. The tests of the method as it's run here weren't blind: the calculation, and our rules for which values count, were refined after results on those cases had been seen, though nothing was fitted to them. With earlier builds and no larger supercell, a blind test missed our pass mark on 15 acceptors, whose depths were 0.20 eV from measured ones on average (75% of the mean depth), and mostly too large. Formation energies were checked only for 8 interstitial 3d metals in Si, and were 0.43 eV (16%) from measured ones on average, and mostly too low.", "formation_energies": "They are VASP's, all lowered by 0.20 eV, which is our DFT code's difference from it on single points at a charge of +3, each with its own elements. That is because VASP's PAW files here are lighter. At a charge of −1 the shifted energy still lies about 0.21 eV below our DFT code's."}, "values": {"host_band_gap_in_HSE06_eV": 3.77, "stable_charges": [5, 3, -1], "further_charges_may_be_stable": true, "transition_levels": [{"charges": "+5/+3", "above_valence_band_eV": 1.87, "below_conduction_band_eV": 1.89}, {"charges": "+3/-1", "above_valence_band_eV": 1.89, "below_conduction_band_eV": 1.88}], "formation_energy_with_fermi_level_at_valence_band_top_eV": {"+5": -6.16, "+4": -3.97, "+3": -2.41, "+2": -0.1, "+1": 2.03, "0": 3.67, "-1": 5.14}, "formation_energy_with_fermi_level_in_mid_gap_eV": 3.24, "growth_for_these_energies": {"favours_the_defect": "most", "chemical_potentials_from_elements_at_0_K_eV": {"N": -1.03, "O": -2.25}, "in_equilibrium_with": ["elemental Bi", "N₂ gas at 1000 K and 1 bar", "solid SrTa₂O₆ from the Materials Project"]}, "unpaired_electrons": {"+5": 0, "+3": 2, "-1": 0}, "capture_of_a_carrier": {"charge_before": 0, "captures": "electron", "zero_phonon_line_eV": 2.3, "relaxation_energy_eV": 1.16, "mean_phonon_energy_meV": 50, "huang_rhys_factor": 23.2, "classical_barrier_to_nonradiative_capture_eV": 0.28, "emission_peak_if_radiative_eV": 1.14, "emission_width_at_300_K_eV": 0.66}}, "bader_charges": {"method": "Bader's partition of r²SCAN's density in our DFT code, on VASP's structures and spins, in units of e. They are usually much smaller than formal charges.", "by_the_cell's_charge": {"+5": {"guest": 0.39, "atom_that_it_replaces": -1.25, "nearest_neighbours": [{"element": "O", "count": 2, "mean_charge": -0.61}]}, "+3": {"guest": -0.2, "atom_that_it_replaces": -1.25, "nearest_neighbours": [{"element": "O", "count": 1, "mean_charge": -0.57}]}, "−1": {"guest": -1.51, "atom_that_it_replaces": -1.25, "nearest_neighbours": [{"element": "Ta", "count": 1, "mean_charge": 2.89, "in_the_perfect_crystal": 3.02}]}}}, "second_code": {"method": "Our DFT code repeated the stable states in r²SCAN as single points on VASP's structures and spins, with its own PAW files and its own energies of the elements. It then searched each for a lower electronic state, with the spin free and the atoms held. The structures, the band edges, any change in a larger supercell and any hydrogen-like estimate are taken from the first calculation, so those aren't checked.", "levels_above_valence_band": {"(+5/+3)": {"VASP_eV": 1.87, "dft_eV": 1.94, "difference_as_percent_of_the_gap": 1.8}, "(+3/−1)": {"VASP_eV": 1.89, "dft_eV": 1.94, "difference_as_percent_of_the_gap": 1.4}}, "formation_energy_from_the_elements_in_mid_gap": {"VASP_eV": 4.66, "dft_eV": 4.46, "difference_as_percent": -4.2}, "search_by_charge": {"+5": "It found no state more than 0.05 eV lower.", "+3": "It found no state more than 0.05 eV lower.", "−1": "It found no state more than 0.05 eV lower."}}}, "HSE06": {"method": {"name": "HSE06 supercell at one k-point, with the atoms relaxed from where r²SCAN left them after a search in PBEsol, and corrected for its size, with r²SCAN's changes of energy in a larger supercell of 252 atoms", "program": "Our DFT code, after the semilocal runs in VASP 6.6.1, with our own scripts for the search, the relaxations and the size correction", "known_error": "As it's run here, 22 levels of single acceptors were 0.12 eV from measured ones on average, or 29% of their mean depth. It gave no value for 2 more, which may be the harder ones. The tests of the method as it's run here weren't blind: the calculation, and our rules for which values count, were refined after results on those cases had been seen, though nothing was fitted to them."}, "values": {"host_band_gap_eV": 3.76, "stable_charges": [5, -1], "further_charges_may_be_stable": true, "transition_levels": [{"charges": "+5/-1", "above_valence_band_eV": 2.0, "below_conduction_band_eV": 1.75}]}}, "DD-RSH-CAM": {"method": {"name": "DD-RSH-CAM supercell at one k-point, with the atoms relaxed from where r²SCAN left them after a search in PBEsol, and corrected for its size, with r²SCAN's changes of energy in a larger supercell of 252 atoms", "program": "Our DFT code, after the semilocal runs in VASP 6.6.1, with our own scripts for the search, the relaxations and the size correction", "known_error": "As it's run here, 20 levels of single acceptors were 0.53 eV from measured ones on average, or 122% of their mean depth, and mostly too deep. We count that as a miss. It gave no value for 4 more, which may be the harder ones. The tests of the method as it's run here weren't blind: the calculation, and our rules for which values count, were refined after results on those cases had been seen, though nothing was fitted to them."}, "values": {"stable_charges": null, "transition_levels": null}}}, "formation_energy_from_the_elements_in_mid_gap": {"about": "The guest comes from its element at 0 K, and any atom that it replaces returns to its own, so no compound limits their chemical potentials. The Fermi level is in the middle of HSE06's gap, and each method has its own lowest charge there. The elements have r²SCAN's structures and magnetic orders in each method, but for weak moments and moves worth under 0.05 eV, and any change that r²SCAN found in a larger supercell is added in each. Unless it's noted otherwise, the r²SCAN and rev-vdW-DF2 values are VASP's, shifted by our DFT code's difference from it on single points in r²SCAN. The HSE06 value comes from the same code and supercells as its levels, with no dispersion forces. The rev-vdW-DF2 value comes from single points in VASP on r²SCAN's structures and spins, at each charge within 0.5 eV of the lowest in r²SCAN. HSE06's and rev-vdW-DF2's formation energies haven't been checked against measurements. The charge in mid-gap is +3 in r²SCAN, −1 in rev-vdW-DF2.", "r²SCAN": {"program": "VASP, shifted towards our DFT code", "charge": 3, "energy_eV": 4.46}, "HSE06": {"no_value": "It isn't settled in this method."}, "rev-vdW-DF2": {"program": "VASP, shifted towards our DFT code", "charge": -1, "energy_eV": 4.41}, "agreement": {"on_the_sign": "they agree", "spread_eV": 0.05, "spread_as_percent_of_the_mean_size": 1}}, "explaining_quantities": {"about": "These are for the first supercell, and the charges that came out stable, except those whose energy is only an estimate. Each functional relaxes from the last one's structure, and stops once it's predicted to gain under 8 meV more (16 in r²SCAN, after its first step), so distances may be a few hundredths of an Å off its own minimum, or still the last one's. One k-point can split bonds that should be equal, by as much as 6% for a soft centre in a narrow gap, and so a splitting of that size doesn't show a real distortion. A guest's move off its site may be false too. Orbitals are Kohn–Sham ones at the supercell's one k-point, which misses the band edges, and count from that functional's own valence-band top with no correction for the cell's charge, so they aren't transition levels. The nearest atoms needn't all be bonded.", "host_band_edges_on_r²SCAN's_structure_with_the_mean_potentials_aligned": {"r²SCAN": {"valence_band_top_eV": 0.0, "conduction_band_bottom_eV": 2.92}, "HSE06": {"valence_band_top_eV": -0.57, "conduction_band_bottom_eV": 3.2}}, "host_static_permittivity_in_r²SCAN_principal_values": [65.8, 75.7, 85.4], "r²SCAN": {"moments_and_shares": "within VASP's atomic spheres", "nearest_atoms_of_the_replaced_atom_Å": {"Ta": [1.89]}, "by_charge": {"+5": {"nearest_atoms_Å": {"O": [1.29]}, "guest_off_its_site_Å": 0.41, "largest_move_of_a_host_atom_Å": 1.74, "the_cell's_moment_μB": 0, "highest_filled_orbital": {"eV": -0.06, "percent_on_the_guest": 0}, "lowest_empty_orbital": {"eV": 2.23, "percent_on_the_guest": 39}}, "+3": {"guest_off_its_site_Å": 0.31, "largest_move_of_a_host_atom_Å": 1.7, "the_cell's_moment_μB": 2, "moment_on_the_guest_μB": 0.73, "highest_filled_orbital": {"eV": 0.6, "percent_on_the_guest": 36}, "lowest_empty_orbital": {"eV": 2.42, "percent_on_the_guest": 30}}, "-1": {"no_atom_moved_in_this_functional": true, "nearest_atoms_Å": {"Ta": [1.88], "Bi": [2.32, 2.35]}, "guest_off_its_site_Å": 0.08, "largest_move_of_a_host_atom_Å": 0.14, "the_cell's_moment_μB": 0, "highest_filled_orbital": {"eV": 0.47, "percent_on_the_guest": 35}, "lowest_empty_orbital": {"eV": 3.25, "percent_on_the_guest": 0}}}}, "HSE06": {"moments_and_shares": "Hirshfeld's and Voronoi's, in our DFT code", "nearest_atoms_of_the_replaced_atom_Å": {"Ta": [1.88]}, "by_charge": {"+5": {"nearest_atoms_Å": {"O": [1.25]}, "guest_off_its_site_Å": 0.42, "largest_move_of_a_host_atom_Å": 1.73, "the_cell's_moment_μB": 0, "highest_filled_orbital": {"eV": -0.08, "percent_on_the_guest": 1}, "lowest_empty_orbital": {"eV": 3.69, "percent_on_the_guest": 36}}, "-1": {"nearest_atoms_Å": {"Ta": [1.88], "Bi": [2.26, 2.32]}, "guest_off_its_site_Å": 0.09, "largest_move_of_a_host_atom_Å": 0.16, "the_cell's_moment_μB": 0, "highest_filled_orbital": {"eV": 0.44, "percent_on_the_guest": 36}, "lowest_empty_orbital": {"eV": 4.12, "percent_on_the_guest": 0}}}}}, "structure": {"host": {"relaxed_in": "r²SCAN", "relaxed_by": "our DFT code", "cell": {"a": 25.143, "b": 5.553, "c": 5.558}, "sites": [["Sr", "4a", 0, 0.2478, 0], ["Bi", "8b", 0.1999, 0.2819, 0.0875], ["Ta", "8b", 0.0833, 0.2521, 0.4973], ["O", "4a", 0, 0.2068, 0.4833], ["O", "8b", 0.0675, 0.4914, 0.7453], ["O", "8b", 0.0836, 0.0127, 0.2263], ["O", "8b", 0.1567, 0.317, 0.4776], ["O", "8b", 0.2503, 0.0204, 0.2961]], "starting_structure": "a measured one from the Crystallography Open Database"}, "defect_in_r²SCAN": {"supercell_vectors_Å": [[0.0, 0.0, -11.117], [0.0, 11.105, -5.558], [12.571, -2.776, 0.0]], "the_16_nearest_atoms_from_the_guest_by_charge_Å": {"+5": [["O", 0.48, 0.09, 1.13], ["O", 0.69, 0.61, -0.9], ["Ta", -2.42, -0.57, 0.0], ["O", 1.91, -1.77, -1.31], ["O", -2.49, 0.87, -1.35], ["O", -2.5, 0.75, 1.4], ["Bi", 0.57, -0.77, -2.86], ["Bi", 0.31, 2.98, 0.47], ["O", -2.1, -1.83, -1.5], ["O", -2.12, -2.03, 1.24], ["O", 1.95, -2.08, 1.66], ["Bi", 3.27, -0.95, 0.46], ["O", -0.32, 2.19, 2.63], ["Bi", 0.65, -3.53, 0.49], ["O", -0.38, 1.96, -3.03], ["Bi", 0.56, -0.51, 3.66]], "+3": [["O", 0.83, 0.52, 0.75], ["Ta", -2.19, -0.24, -0.13], ["Bi", 1.01, 0.09, -2.56], ["O", -2.33, 1.09, 1.28], ["O", -2.02, -1.71, 1.12], ["O", 2.1, 1.49, -1.31], ["O", -1.94, -1.52, -1.62], ["O", 2.23, -1.45, -1.29], ["O", -2.3, 1.2, -1.5], ["O", 2.21, -1.69, 1.52], ["Bi", 0.81, 3.1, -0.04], ["Bi", 0.94, -3.1, 0.29], ["Bi", 0.75, -0.03, 3.4], ["O", -0.13, 2.18, 2.78], ["Bi", 3.54, -0.55, 0.3], ["O", -0.13, 2.25, -3.06]], "-1": [["Ta", -1.85, -0.37, 0.07], ["Bi", 0.94, -0.22, -2.11], ["Bi", 0.94, 2.08, 0.53], ["O", 2.33, 1.08, -1.05], ["O", -2.34, 1.04, -1.32], ["O", -2.35, 0.93, 1.46], ["O", -1.91, -1.7, -1.45], ["O", -1.94, -1.89, 1.33], ["O", 2.26, -1.72, -1.03], ["O", 2.31, 0.9, 1.77], ["O", -0.09, 1.96, 2.73], ["O", -0.07, 1.99, -2.78], ["O", 2.26, -1.89, 1.74], ["Bi", 1.01, -0.24, 3.3], ["Bi", 1.02, -3.35, 0.53], ["Bi", 3.54, -0.6, 0.54]]}}}, "notes": {"on all the methods": ["Charges from +5 to −1 were calculated, in a supercell of 112 atoms whose images lie 11.1 Å apart. There, at one mean-value k-point, away from Γ, VASP relaxed 252 defect structures with PBEsol, and then, with r²SCAN, the best at each charge that the defect held. A relaxation stops, often at its first step in the second functional, once it is predicted to gain under 4 meV more in the first or 8 meV in the second (16 after its first step), and that gain is counted. One that runs out of steps may have up to 50 meV left. The size correction (after Kumagai and Oba) uses a static permittivity of 66 to 85 by axis. Of the structures in PBEsol, 56 began from random distortions on the reported site, at charges of +5, +4, +3, +2, 0 and −1, and 13 of these came to no usable end. Where PBEsol left other forms near the best there, the lowest few were relaxed in r²SCAN too. Last, 13 in PBEsol began from the best structure of a nearby charge. That stage found no clearly lower state that is counted. Each of three sites of O had its own search through the charges. The numbers here are for the site O4, on which the defect costs least in r²SCAN, to within 0.05 eV, at a charge of +5. Of the five sites that O has, only three were calculated.", "An element's sites are numbered in the order in which the structure lists them.", "Every value leaves out spin–orbit coupling, which in r²SCAN narrows the host's gap by 0.02 eV (1%).", "The host was relaxed with its symmetry kept. On a coarser k-mesh that both codes took, VASP's gap with the supercell's PAW files differs from our DFT code's in HSE06 by −0.061 eV (−1.6%), and in DD-RSH-CAM by −0.062 eV (−1.4%). The conduction-band bottom is set by our DFT code's gap, so depths below it from VASP's cells would change by as much against VASP's own.", "DD-RSH-CAM's share of exact exchange comes from the electronic permittivity in r²SCAN, and wasn't made self-consistent. Fitted to the screening in the random-phase approximation on r²SCAN's bands, its inverse range is 1.40 Å⁻¹.", "The search can still miss a lower structure. In 91 settled defects of a random sample, twelve further random starting structures at each charge that they held lowered the least energy at some Fermi level by over 0.1 eV in 11, in r²SCAN's first supercell. The median of those falls was 0.4 eV (17% of the gap), and the largest 1.9 eV. Counting unstable charges too, 27 of 424 states fell by over 0.1 eV. This record's values include no such further random structures.", "To scale any error here, 0.1 eV is 2.7% of this crystal's gap in HSE06. The tests and other runs of ours that the methods' notes cite mostly used earlier builds of the programs."], "on r²SCAN": ["Aligned by the mean electrostatic potential, HSE06's valence-band top lies 0.57 eV below r²SCAN's, and its conduction-band bottom 0.28 eV above r²SCAN's, whose gap is 2.92 eV with the supercell's settings. Unless it is said below, a deep level stays put while those edges move, so its depth changes by that edge's shift.", "With r²SCAN, VASP also relaxed the states that are stable or nearly so in a larger supercell, of 252 atoms whose images lie 15.1 Å apart, and corrected them likewise. That changed their energies by −0.15 eV at +5, −0.14 eV at +4, −0.18 eV at +3, −0.06 eV at +2, −0.04 eV at +1, 0.00 eV at 0 and −0.01 eV at −1. The results include those changes, while the structures and the relaxation that follows a capture are the first cell's. Any other charge takes the change of the nearest one that was repeated. Counting from the valence-band top, the first cell alone gave (+5/−1) at 1.86 eV.", "The level (+5/+3) takes more than one electron at once (negative U), and there the charge +4 lies 0.31 eV higher. The level (+3/−1) takes more than one electron at once (negative U), and there the charge +2 lies 0.42 eV higher, +1 lies 0.66 eV higher and 0 lies 0.42 eV higher.", "At a charge of −1, it has 1 Ta at 1.88 Å, where O had 1 Ta at 1.88 Å.", "At a charge of 0 the defect can capture an electron from the conduction-band bottom, which frees 2.30 eV. The atoms then move, by 3.6 amu^½ Å in mass-weighted distance, and give 1.16 eV to phonons, so the emission peaks at 1.14 eV. Of that relaxation, 0.30 eV is the correction for the cell's size, mostly for the ions' polarisation beyond it. The motion and its forces are only those within the cell. By the forces that set off that motion, the phonons' mean energy is 50 meV, and so the Huang–Rhys factor is 23. That makes the band 0.57 eV wide at half its height in the cold, and 0.66 eV at 300 K. The two states' parabolas cross 0.28 eV up, which is the classical barrier to capture without light. Any error in HSE06's gap passes into these energies. This capture is at the level (0/−1), 1.47 eV above the valence-band top and 2.30 eV below the conduction-band bottom. That isn't among the levels above, since the state at a charge of 0 misses being stable by 0.42 eV where it comes nearest. In that state, with one unpaired electron and 71% of the atoms' spin on one N, it has 1 Ta at 2.04 Å and 2 Bi at 2.41 Å, where O had 1 Ta at 1.88 Å and 2 Bi at 2.43 to 2.55 Å. Stiff modes rule the phonons' mean energy, so the Huang–Rhys factor is a lower bound. In our tests of an earlier version of this method in GaN, emission peaks were 0.15 to 0.9 eV too low, or 4 to 26% of its gap.", "At a charge of +5 the correction for the cell's size is 0.5 eV. It takes the charge as a point, and hasn't been tested here at so high a charge, so what rests on that state is less sure than usual.", "The levels on the other sites are only for information, and are from r²SCAN's energies in the first supercell, counted from HSE06's valence-band top. On O3 it costs as much in mid-gap, and has (+5/+4) at 1.22 eV; (+4/+2) at 1.34 eV; (+2/−1) at 1.66 eV. On O1 it costs 0.46 eV more in mid-gap, and has (+7/+3) at 0.96 eV; (+3/+2) at 1.00 eV; (+2/+1) at 1.50 eV; (+1/0) at 1.51 eV; (0/−1) at 1.73 eV.", "N₂ and O₂ are taken as no richer than at 1000 K and 1 bar, and all else is at 0 K.", "In such a compound of Bi and Ta, HSE06's gap may be too wide as well as too narrow, and the levels' depths err with it. The edges' error also passes into the formation energies of charged states, and of those with a shallow or localised carrier.", "The chemical potentials rest on energies at 0 K in r²SCAN, by our DFT code, of the elements, the host and any competing phases, each relaxed within its symmetry and searched for lower magnetic states in small cells. Those phases were picked from lists of known and predicted crystals by earlier calculations and learned potentials' estimates, so one may have been missed. Unmeasured cells that seem to be only the host with a little of the guest weren't counted.", "No charge more positive than +5 was calculated, though it may reach one, so a level may be missing, and the formation energy too high.", "Only the nearest neighbours are listed, so longer bonds may be left out."], "on HSE06": ["Our DFT code then relaxed the perfect cell and seven of the defect's structures in HSE06, on the same lattice. The perfect cell's atoms moved by up to 0.07 Å, which gained 0.29 eV, and the defect's structures were given the same moves beforehand. The valence-band top and the gap of 3.76 eV are HSE06's by our DFT code for the crystal's own cell, whose atoms were relaxed likewise, but on a k-mesh and with its symmetry kept. That narrowed the gap by 0.01 eV.", "At each structure's end our DFT code searched for a lower electronic state, with the net spin free. The atoms were held in that search, so it can miss a state that is lower only once they have moved. For the states that count it found none more than 0.03 eV lower.", "With r²SCAN, VASP also relaxed the states that are stable or nearly so in a larger supercell, of 252 atoms whose images lie 15.1 Å apart, and corrected them likewise. That changed their energies by −0.15 eV at +5, −0.14 eV at +4, −0.18 eV at +3, −0.06 eV at +2, −0.04 eV at +1, 0.00 eV at 0 and −0.01 eV at −1. HSE06 wasn't run in that cell, and its energies at those charges are given the same changes. Any other charge takes the change of the nearest one that was repeated.", "As the Fermi level rises through the gap, the defect's charge goes from +5 to −1. (+5/−1) lies 2.00 eV above the valence-band top and 1.75 eV below the conduction-band bottom. It takes more than one electron at once (negative U), and there the charge +4 lies 0.42 eV higher, +3 lies 0.17 eV higher, +2 lies 0.54 eV higher, +1 lies 0.76 eV higher and 0 lies 0.65 eV higher.", "Counting from the valence-band top, the study from r²SCAN's energies, in HSE06's gap of 3.77 eV on r²SCAN's structure, has (+5/+3) at 1.87 eV; (+3/−1) at 1.89 eV.", "At a charge of −1, it has 1 Ta at 1.88 Å and 1 Bi at 2.26 Å, where O had 1 Ta at 1.87 Å and 1 Bi at 2.37 Å.", "At a charge of +1 it can rearrange, but the best such structure that was found misses being stable by 0.76 eV where it comes nearest: it has 1 O at 1.36 Å and 1 Ta at 1.86 Å, where O had 1 Ta at 1.87 Å, and lies 0.4 Å off the site, and one O atom has moved 1.4 Å towards the defect's site.", "The defect's own relaxation in HSE06 gained 0.29 eV at +5, 0.16 eV at +4, 0.13 eV at +3, 0.13 eV at +2, 0.07 eV at +1, 0.03 eV at 0 and 0.03 eV at −1.", "At a charge of +5 the correction for the cell's size is 0.4 eV. It takes the charge as a point, and hasn't been tested here at so high a charge, so what rests on that state is less sure than usual.", "The levels on the other sites are only for information, and are from r²SCAN's energies in the first supercell, counted from HSE06's valence-band top. On O3 it costs as much in mid-gap, and has (+5/+4) at 1.22 eV; (+4/+2) at 1.34 eV; (+2/−1) at 1.66 eV. On O1 it costs 0.46 eV more in mid-gap, and has (+7/+3) at 0.96 eV; (+3/+2) at 1.00 eV; (+2/+1) at 1.50 eV; (+1/0) at 1.51 eV; (0/−1) at 1.73 eV.", "In such a compound of Bi and Ta, HSE06's gap may be too wide as well as too narrow, and the levels' depths err with it.", "No charge more positive than +5 was calculated, though it may reach one, so a level may be missing, and the formation energy too high.", "Only the nearest neighbours are listed, so longer bonds may be left out."], "on DD-RSH-CAM": ["Our DFT code then relaxed the perfect cell and seven of the defect's structures in DD-RSH-CAM, on the same lattice. The perfect cell's atoms moved by up to 0.13 Å, which gained 1.07 eV, and the defect's structures were given the same moves beforehand. The valence-band top and the gap of 4.43 eV are DD-RSH-CAM's by our DFT code for the crystal's own cell, whose atoms were relaxed likewise, but on a k-mesh and with its symmetry kept. That narrowed the gap by 0.03 eV. DD-RSH-CAM's share of exact exchange falls from 100% at short range to 19% at long range, which is the inverse of the crystal's electronic permittivity, and is half way between at 0.3 Å. Where a band edge is made of d levels whose shell isn't full, DD-RSH-CAM's gap can be far too wide: by 1 to 3 eV in the monoxides from MnO to NiO (Liu et al., 2020, J. Phys.: Condens. Matter 32, 015502). In our tests it is 0.7 eV too wide in TiO₂, whose shell is empty, and in LiCoO₂, whose cobalt has no moment, it is 6.5 eV where HSE06 gives 4.2.", "At each structure's end our DFT code searched for a lower electronic state, with the net spin free. The atoms were held in that search, so it can miss a state that is lower only once they have moved. For the states that count it found none more than 0.03 eV lower.", "With r²SCAN, VASP also relaxed the states that are stable or nearly so in a larger supercell, of 252 atoms whose images lie 15.1 Å apart, and corrected them likewise. That changed their energies by −0.15 eV at +5, −0.14 eV at +4, −0.18 eV at +3, −0.06 eV at +2, −0.04 eV at +1, 0.00 eV at 0 and −0.01 eV at −1. DD-RSH-CAM wasn't run in that cell, and its energies at those charges are given the same changes. Any other charge takes the change of the nearest one that was repeated.", "Its levels in DD-RSH-CAM aren't settled, since not every run finished soundly.", "Counting from the valence-band top, the study from r²SCAN's energies, in HSE06's gap of 3.8 eV, has (+5/+3) at 1.87 eV; (+3/−1) at 1.89 eV. That puts (+5/+3) 1.89 eV and (+3/−1) 1.88 eV below HSE06's conduction-band bottom.", "These further numbers aren't settled. By DD-RSH-CAM's own states, at +5, +3, +2, +1, 0 and −1, (+5/−1) lies 1.95 eV below the conduction-band bottom."]}, "run_times": ["HSE06 single point, with a search for lower states, in our DFT code (112 atoms): 1,258 s on 8 vCPUs (AMD EPYC).", "HSE06 relaxation, with a search for lower states, in our DFT code, 8 runs (112 atoms): 1,532 to 13,273 s each on 8 vCPUs (AMD EPYC, Intel Xeon).", "HSE06 band edges of the host in our DFT code (28 atoms): 61 s on 16 vCPUs (AMD EPYC).", "HSE06 relaxation of the host's own cell in our DFT code (28 atoms): 318 s on 8 vCPUs (AMD EPYC).", "HSE06 band edges of the host in our DFT code (28 atoms): 111 s on 8 vCPUs (AMD EPYC).", "DD-RSH-CAM single point, with a search for lower states, in our DFT code (112 atoms): 2,037 s on 8 vCPUs (AMD EPYC).", "DD-RSH-CAM relaxation, with a search for lower states, in our DFT code, 7 runs (112 atoms): 2,346 to 25,185 s each on 8 vCPUs (AMD EPYC, Intel Xeon).", "DD-RSH-CAM band edges of the host in our DFT code (28 atoms): 129 s on 16 vCPUs (AMD EPYC).", "DD-RSH-CAM relaxation of the host's own cell in our DFT code (28 atoms): 524 s on 8 vCPUs (AMD EPYC).", "DD-RSH-CAM band edges of the host in our DFT code (28 atoms): 783 s on 8 vCPUs (Intel Xeon).", "DD-RSH-CAM relaxation, with a search for lower states, in our DFT code, which ended unfinished: 21,603 s on 8 vCPUs (Intel Xeon).", "HSE06 single point of a reference in our DFT code, 2 runs (2 atoms): 6 to 10 s each on 8 vCPUs (AMD EPYC).", "r²SCAN single point, with a search for lower states, in our DFT code, 4 runs (112 atoms): 124 to 301 s each on 8 vCPUs (AMD EPYC, Intel Xeon).", "r²SCAN single point of a reference in our DFT code, 2 runs (2 atoms): 3 to 9 s each on 8 vCPUs (AMD EPYC)."]}